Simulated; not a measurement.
{"formula": "PdGaGe", "space_group": "F-43m", "property": "plasma frequency and Fermi velocity", "method": {"name": "r²SCAN", "program": "The DFT code and BoltzTraP2 26.3.1", "known_error": "In our tests on 28 metals, its plasma frequencies missed the measured ones by 13% in the median and were mostly too high, most of all in the magnets Fe and FeSn, at 1.7 and 2.6 times the measured."}, "notes": ["BoltzTraP2 interpolated the bands from 145 irreducible k-points. The sums over the Fermi surface are at 300 K, without spin–orbit coupling. The plasma frequency is Drude's, unscreened. All electrons are taken to have one mean free path λ, which isn't calculated. Correlations that make electrons heavier are left out."], "values": {"plasma_frequency_eV": 7.46, "rms_fermi_velocity_1e5_m_per_s": 11.2, "resistivity_times_mean_free_path_1e-16_ohm_m2": 10.3}, "structure": {"cell": {"a": 5.953}, "sites": [["Pd", "4a", 0, 0, 0], ["Ga", "4c", 0.25, 0.25, 0.25], ["Ge", "4d", 0.75, 0.75, 0.75]], "relaxed_in": "r²SCAN", "starting_structure": "a calculated one from the Open Quantum Materials Database"}, "ground_state": {"method": "r²SCAN", "program": "dft", "energy_above_hull_meV_per_atom": 121, "magnetic_order": "none"}, "notes_on_the_results": {"notes": ["On their own k-mesh, these sums have 0.30 states per eV and atom at the Fermi level."]}, "run_times": {"this_property": ["r²SCAN single point with band energies, 3 runs (3 atoms, 1,024 k-points): from 8 s (bands at 56 k-points) to 18 s (bands at 320 k-points) on 4 vCPUs (Intel Xeon), summing to 37 s.", "BoltzTraP2, band interpolation and Boltzmann transport, 2 runs (3 atoms, 3 bands): 5 s (56 irreducible k-points) and 6 s (145 irreducible k-points) on 4 vCPUs (AMD EPYC).", "Together these used 3.2 vCPU-minutes."]}}